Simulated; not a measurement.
{"formula": "Bi6MgO8(SO4)2", "space_group": "C2", "property": "point defect", "of": {"defect": "interstitial O"}, "method": {"name": "r²SCAN supercell at one k-point, searched from several starting structures in PBEsol, relaxed in VASP, given its energies by single points in our DFT code, corrected for its size, and set against HSE06's band edges", "program": "VASP 6.6.1 for the supercells' structures, with our DFT code for their energies, our DFT code for the band edges and the permittivity, and pydefect 0.10.1 for the correction", "known_error": "This sort of defect wasn't checked systematically, but donors' levels deeper than 0.1 eV were 0.4 eV from measured ones on average, and anion vacancies' 0.6 eV; formation energies were 0.5 eV off for Schottky and Frenkel pairs, nearly all in halides, and a like calculation of neutral oxygen vacancies was 0.8 eV off. All those tests but the oxygen vacancies' had VASP's energies for the supercells, and not our DFT code's. The cells weren't relaxed again in our DFT code, which would usually change the energies only slightly."}, "notes": ["Charges from +2 to −2 were calculated, in a supercell of 75 atoms whose images lie 11.3 Å apart. There, at one mean-value k-point, away from Γ, VASP relaxed 16 defect structures with PBEsol, and then, with r²SCAN, the best at each charge that the defect held. A relaxation stops, often at its first step in the second functional, once it is predicted to gain under 4 meV more in the first or 8 meV in the second, and that gain is counted. One that runs out of steps may have up to 50 meV left. The size correction (after Kumagai and Oba) uses a static permittivity of 13 to 28 by axis.", "The remaining notes are on the crystal's structure and ground state.", "With spin–orbit coupling a gap in r²SCAN is usually too narrow, so it needn't be nearer the real one than the gap without."], "caution": "Some of these results are doubtful; see the notes after them.", "structure": {"cell": {"a": 15.557, "b": 5.543, "c": 11.347, "beta": 131.85}, "sites": [["Bi", "4c", 0.0221, 0, 0.6947], ["Bi", "4c", 0.1535, 0.5054, 0.6457], ["Bi", "4c", 0.1608, 0.5787, 0.9906], ["Mg", "2a", 0, 0.9898, 0], ["S", "4c", 0.142, 0.4674, 0.2733], ["O", "2b", 0, 0.2774, 0.5], ["O", "2b", 0, 0.7558, 0.5], ["O", "4c", 0.0696, 0.4965, 0.3145], ["O", "4c", 0.093, 0.9313, 0.9436], ["O", "4c", 0.1061, 0.2437, 0.1776], ["O", "4c", 0.1192, 0.6775, 0.1723], ["O", "4c", 0.1622, 0.7286, 0.8111], ["O", "4c", 0.1729, 0.2339, 0.8141], ["O", "4c", 0.2348, 0.9551, 0.5871]], "relaxed_in": "r²SCAN", "starting_structure": "a guess, made by putting other elements into another crystal's structure, and relaxing or resizing it with learned potentials"}, "values": {"host_band_gap_eV": 4.3, "stable_charges": [2, 1, 0, -2], "further_charges_may_be_stable": true, "transition_levels": [{"charges": "+2/+1", "above_valence_band_eV": 0.61, "below_conduction_band_eV": 3.69}, {"charges": "+1/0", "above_valence_band_eV": 0.91, "below_conduction_band_eV": 3.39}, {"charges": "0/-2", "above_valence_band_eV": 1.94, "below_conduction_band_eV": 2.36}], "formation_energy_with_fermi_level_at_valence_band_top_eV": {"+2": 1.41, "+1": 2.02, "0": 2.93, "-1": 4.96, "-2": 6.82}, "formation_energy_with_fermi_level_in_mid_gap_eV": 2.51, "growth_for_these_energies": {"favours_the_defect": "most", "chemical_potentials_from_elements_at_0_K_eV": {"O": -1.1}, "in_equilibrium_with": ["O₂ gas at 1000 K and 1 bar"]}, "opposite_growth": {"chemical_potentials_from_elements_at_0_K_eV": {"O": -2.12}, "in_equilibrium_with": ["solid Bi₁₄O₂₀(SO₄) from the Materials Project", "solid MgO from the Materials Project", "solid Bi₂O₂S from the Materials Project"], "adds_to_formation_energy_eV": 1.02}, "unpaired_electrons": {"+2": 0, "+1": 1, "0": 0, "-2": 0}}, "ground_state": {"method": "r²SCAN", "program": "our DFT code", "energy_above_hull_meV_per_atom": 0, "magnetic_order": "none"}, "notes_on_the_results": {"notes": ["Aligned by the mean electrostatic potential, HSE06's valence-band top lies 0.55 eV below r²SCAN's, and its conduction-band bottom 0.23 eV above r²SCAN's, whose gap is 3.52 eV with the supercell's settings. These values leave out spin–orbit coupling, which narrows the ground state's gap by 0.33 eV. Unless it is said below, a deep level stays put while those edges move, so its depth changes by that edge's shift.", "The formation energies and levels are from single points in our DFT code with r²SCAN, at the same k-point, on the structures that VASP relaxed: the perfect cell's and the defect's at charges of +2, +1, 0, −1 and −2. The elements' energies are our DFT code's too, as the chemical potentials are. The structures, the spins, the orbitals that decide which states count and the relaxation that follows a capture are VASP's. So are r²SCAN's own gap and band edges above, and the energy by which the perfect crystal traps a carrier, which therefore compares only roughly with the energies here.", "The level (0/−2) takes more than one electron at once, but there the charge −1 lies 0.09 eV higher, so near that a negative U isn't shown.", "At a charge of −2, it has 1 Mg at 1.99 Å and 2 Bi at 2.18 to 2.36 Å, and 3 O atoms have moved 0.9 to 1.1 Å away from it. At a charge of 0, it has 1 O at 1.45 Å. At a charge of +1, with one unpaired electron and 61% of the atoms' spin on three O, it has 1 O at 1.41 Å. At a charge of +2, it has 1 O at 1.43 Å.", "From its element at 0 K, whatever else that would form, it costs 1.10 eV less.", "At a charge of 0 the defect can capture an electron from the conduction-band bottom, which frees 2.27 eV. Its luminescence isn't settled, since with the atoms held the charge of −1 didn't stay on the defect, so these numbers are only for information. The atoms then rearrange, by 23.0 amu^½ Å in mass-weighted distance, and give 2.76 eV to phonons, which is more than that, so it gives off no light. Of that relaxation, 0.20 eV is the correction for the cell's size, mostly for the ions' polarisation beyond it. The motion and its forces are only those within the cell. An atom moves by 1.5 Å or more, so that distance is too long if a like site lies nearer. By the forces that set off that motion, the phonons' mean energy is 5 meV, and so the Huang–Rhys factor is 509. The two states' parabolas cross 0.02 eV up, which is the classical barrier to capture without light. Any error in HSE06's gap passes into these energies. This capture is at the level (0/−1), 2.03 eV above the valence-band top and 2.27 eV below the conduction-band bottom. That isn't among the levels above, since the state at a charge of −1 misses being stable by 0.09 eV where it comes nearest. In that state, with one unpaired electron and 56% of the atoms' spin on one O, it has 1 Mg at 2.02 Å and 1 Bi at 2.15 Å, and 3 O atoms have moved 0.9 to 1.0 Å away from it.", "O₂ is taken as no richer than at 1000 K and 1 bar, and all else is at 0 K. With the Fermi level less than 0.89 eV below the conduction-band bottom its energy is below zero, so it would form until it had pushed the Fermi level back.", "By this method, the last hole at a charge of +2 is bound hardly more deeply, if at all, than one that traps itself in the perfect crystal, which gains 0.67 eV with its self-interaction avoided. So it may belong or pass to the host, and that charge may not be stable. Each charge's spin was chosen at a k-point that splits degenerate levels, and in PBEsol unless another came close there, so a higher one may be the true one. Only its likeliest places were calculated, so a lower one may have been missed. Only the nearest neighbours are listed, so longer bonds may be left out. In such a compound of Bi, HSE06's gap may be too wide as well as too narrow, and the levels' depths err with it. The edges' error also passes into the formation energies of charged states, and of those with a shallow or localised carrier.", "The remaining notes are on the crystal's structure and ground state.", "Without spin–orbit coupling, a wide gap in r²SCAN of an oxide of Bi is typically within about 10% of the measured edge of absorption."]}, "run_times": {"this_property": ["Our DFT code, r²SCAN single point (25 atoms, 24 k-points): 19 s on 4 vCPUs (Intel Xeon).", "Our DFT code, HSE06 single point with band energies (25 atoms, 24 k-points, bands at 1 k-point): 2.5 min on 16 vCPUs (Intel Xeon).", "Our DFT code, r²SCAN single point with band energies (25 atoms, 72 k-points, bands at 4 k-points): 15 s on 16 vCPUs (Intel Xeon).", "Our DFT code, r²SCAN DFPT Γ-point phonons, permittivity and Born charges with their ground state (25 atoms, 24 k-points, further k-points of its own for the field's response): 2.3 min on 16 vCPUs (Intel Xeon).", "pydefect, finite-size charge corrections, 17 runs: 2 to 3 s each on 4 vCPUs (AMD EPYC), summing to 48 s.", "Our DFT code, r²SCAN single point, 6 runs (1 k-point): from 30 s (76 atoms, charged cell) to 85 s (75 atoms) on 4 vCPUs (Intel Xeon), summing to 5.0 min.", "Its runs, timed or not, include those on the perfect crystal, and any on an element, but not those behind its hull of competing phases."]}}